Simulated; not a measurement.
{"formula": "Nb3S4", "space_group": "C2/m", "property": "magnetic moments under pressure", "method": {"name": "r²SCAN, from cells of slightly less and more volume with the shape and atoms relaxed, at 0 K", "program": "dft", "known_error": "In our tests of r²SCAN on three strongly magnetic metals, the net moment's fall with pressure was within 12% of the measured one in two of them, but three times too small in YFe₂, and in 29 crystals whose d ln m/d ln V was 1 or more, another meta-GGA found no magnetic order in half, and typically differed by a factor of two in the rest."}, "notes": ["The remaining notes are on the crystal's structure and ground state.", "r²SCAN can give a metal moments that are too large, or that the real one lacks, and can choose the wrong order."], "caution": "The crystal's structure or ground state is in some doubt; see the notes after the results.", "values": {"log_moment_slope_with_log_volume": 1.68, "hydrostatic_bulk_modulus_GPa": 109}, "structure": {"cell": {"a": 13.53, "b": 3.369, "c": 6.075, "beta": 114.4}, "sites": [["Nb", "2a", 0, 0, 0], ["Nb", "4i", 0.2585, 0, 0.3182], ["S", "4i", 0.1081, 0, 0.4479], ["S", "4i", 0.3608, 0, 0.0201]], "relaxed_in": "r²SCAN", "starting_structure": "a calculated one from the Alexandria database"}, "ground_state": {"method": "r²SCAN", "program": "dft", "energy_above_hull_meV_per_atom": 52, "magnetic_order": "antiferromagnetic"}, "notes_on_the_results": {"notes": ["With 2% less and more volume (steps of 0.02 in ln V), and the shape and atoms relaxed, in the same magnetic order, the pressure changes by +2.29 and −2.07 GPa, which is a bulk modulus of 109 GPa. Each 1% of volume changes a by 0.38%, b by 0.33% and c by 0.35%, and the angles too.", "The integral of the spin density's size, which is 0.25 μB per atom, changes by −3.58% when squeezed and by +3.15% when stretched, so d ln m/d ln V is 1.68.", "The remaining notes are on the crystal's structure and ground state.", "The crystal lies 52 meV per atom above another structure of this formula, one from the Materials Project in space group P6_3/m.", "The ground state's bands, in r²SCAN, touch or overlap only slightly, and that functional can close a real gap."]}, "run_times": {"this_property": ["r²SCAN relaxation in a fixed cell, 9 runs (14 atoms, 392 k-points, spin-polarised): from 28 s (3 steps) to 2.7 min (5 steps) on 16 vCPUs, summing to 14 min."]}}